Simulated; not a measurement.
{"film": "amorphous In–Ga–Zn oxide (In:Ga:Zn = 1:2:1)", "defect": "an oxygen vacancy", "series": "Oxygen vacancies in amorphous In–Ga–Zn oxide (In:Ga:Zn = 1:2:1), from site to site", "method": "Plane-wave PAW DFT in our DFT code, at the one k-point (¼, ¼, ¼) and at the film's own fixed lattice. r²SCAN found the structures, with the middle of a smooth cutoff at 330 eV in the searches and then at 540 eV. HSE06, DD-PBE0 and HISS are single points at those structures, at 510 eV. DD-PBE0 has 1/ε∞ = 0.287 of exact exchange, by the film's calculated ε∞, and HISS is a double range-separated hybrid. An even number of electrons was relaxed without spin, and then tested for a lower magnetic state in r²SCAN, but in the hybrids only at saddles with a narrow gap. \"HSE06, relaxed\" is no single point, but has each structure converged again in HSE06. At each charge DFT relaxed starting structures about the site, and for a full shell that stayed there a learned potential proposed more. The lowest form at the site was taken, which needn't be the lowest in the cell. Where hops were searched, it then settled, step by step, into any lower minimum that it reaches with its electrons kept, either over less than 0.2 eV or, if that minimum is no hop away, by a way no higher than its lowest hop. Values are for the settled form unless they say otherwise. A vacancy lies at that O site of the perfect film which is left over when all O are matched to those by the least movement, so it can move while trapped electrons stay on some of the same metals. An ionised one often settles at another site, and its main level then includes that move. Annealing, which wasn't done, would let an ionised one find lower sites and the glass close up further about it, and so raise its levels. A formation energy has the Fermi level at the conduction edge, counts O from ½O₂ and H from ½H₂ at rest, and has Kumagai and Oba's correction for a charge's images. A level (q/q′) is the Fermi level at which those charges tie. Levels are counted from the same method's conduction edge in the perfect cell, with its atoms at rest, so a negative one is in the gap and a positive one in the band. That edge is at Γ, from a 2×2×2 mesh. Electrons that spread over more than a quarter of the atoms are the band's, and give no value. Atoms' shares and charges, lengths and harmonic wavenumbers are r²SCAN's. A free energy adds the ideal gas and three modes for each atom that comes or goes, and no other change in the film's vibrations or edges. To see whether the glass itself had relaxed, each full shell's form was undone, with any missing O put back in the best of up to 25 holes. A form one hop away wasn't, and may include such a gain. It's the end of one of the lowest few hops, and others may end lower. In, Ga and Zn count as bonded to O within 2.65, 2.35 and 2.5 Å, and to H within 2.45, 2.2 and 2.25. A bond to O is broken or made if it passes that by 0.15 Å on both sides. Coordinates are in Å from the O, the vacant site, the H or the middle of two H.", "film's_making": "The film is modelled by 8 cubic, periodic and stoichiometric cells of 171 atoms, with no surface and no hydrogen of their own. A learned potential cooled each from a melt, at 10 K/ps from 1,900 to 700 K, at no pressure. r²SCAN relaxed the cells to zero pressure, though a cube keeps a shear stress of about 1 GPa, and aged them: it put a vacancy (neutral, and +2) or a proton at each O, or a hydride beside each metal atom, relaxed, undid that and relaxed again, and kept any form that was over 0.04 eV lower with no O–O or metal–metal bond. A wider search can still find lower ones. A sputtered or ALD film isn't made so, and its structure may differ.", "known_errors": "At 34 sites r²SCAN's search was repeated with twice the effort and another seed. Of their 60 forms, 49 kept their energy within 0.05 eV. Seven came out lower, by up to 0.4 eV (about 30% of r²SCAN's gap), and four higher, by up to 0.75. Forms in five compositions were relaxed again in cells eight times as large, in r²SCAN at the lower cutoff and with no new search. Some bare vacancies then gave their electrons to the band, and fell by 0.4 to 1.5 eV (30% of r²SCAN's gap or more), so the small cell can hold forms that a film wouldn't. They were all three neutral ones whose filled level lay within 0.3 eV of the conduction edge, three of 13 from there to 0.7, and seven of nine at +1 within 0.6, but none of 13 deeper forms. With electrons kept at the defect, 39 levels moved by 0.05 eV (root mean square; 4% of that gap), and 81 formation energies by 0.06, but 20 others, in which more than five atoms move over 0.5 Å, by 0.18 (15%). At the same structures, 16 r²SCAN levels differed in VASP by 0.04 eV, and 40 formation energies by 0.07 (root mean squares; 3 and 5% of the gap). From each method's conduction edge, 29 levels lay on average 0.57 eV higher in r²SCAN than in the RPA with G₀W₀'s edge, and 0.40 higher in HSE06 (19 and 14% of G₀W₀'s gap). DD-PBE0's and HISS's differed from the RPA's by 2 and 5% of it (root mean squares), though their gaps are 17% wider. Where the ionised vacancy barely stays at its site, how far it settles depends on the search. ", "lab_check": "We found no measured thermodynamic level or formation energy of this defect in an amorphous film, so those and their trends with composition are unchecked. In crystalline ZnO, each method makes the vacancy deep, with no stable +1 charge, as is observed. Its filled level's depth there was 32% (1.0 eV) less than its absorption peak's energy in HSE06, which misses our bar of 0.8 eV, and 9 to 11% less in DD-PBE0 and HISS. With no bar set, 53 neutral vacancies' filled levels in amorphous InGaZnO₄ were compared with the mean optical depths of states in two sorts of transistor, which were put down to vacancies only by comparison with DFT. On average HSE06's were 17 and 31% too shallow, DD-PBE0's 36 and 13% too deep, and HISS's within 15%. HSE06's gap of amorphous InGaZnO₄ is 21% under measured ones, and DD-PBE0's and HISS's are 8 to 9% over.", "cell": {"atoms": "In18 Ga36 Zn18 O99", "side_Å": 12.97, "film's_density_g/cm³": 5.66}, "site": "cell 4, site 90 (GaZn3), an O that was chosen at random, apart from its cell's others", "that_O_in_the_perfect_film": {"its_metals_(and_how_many_O_each_has)": "Zn at 1.93 Å (4 O), Zn at 1.94 Å (4 O), Zn at 2.01 Å (4 O), Ga at 2.02 Å (5 O)", "Bader_charge_e": -1.3, "electron's_potential_energy_over_the_mean_at_O_eV": 0.42, "atoms_within_3.5_Å_xyz": "O 0.00 0.00 0.00; Zn -0.78 1.72 -0.43; Zn 1.07 0.06 1.61; Zn 0.58 -1.44 -1.28; Ga -1.86 -0.76 0.22; O -1.13 -2.19 -0.82; O -2.24 0.92 1.10; O -1.46 1.20 -2.17; O 0.96 -1.81 2.25; O 0.29 1.44 2.67; O 1.39 -0.58 -2.78; O 2.95 -0.40 1.22; O 1.36 -2.94 -0.03; O -2.04 -1.91 1.68; O -3.31 -0.40 -0.96; In -0.44 -3.21 1.25"}, "cell's_gap_eV": {"r²SCAN": 1.41, "HSE06": 2.56, "DD-PBE0": 3.64, "HISS": 3.5, "HSE06, relaxed": 2.61}, "calculated_static_permittivity_in_the_correction": 12.2, "charges": [{"charge": "+2", "starting_structures": "28, of which 4 went to another place or bonding", "film's_change": {"furthest_move": "Zn by 0.98 Å", "move_over_0.5_Å": "2 Zn, 2 Ga and 2 O", "bonds_broken": "2 Ga–O", "bonds_made": "1 In–O, 3 Ga–O and 1 Zn–O"}, "atoms_within_3.5_Å_xyz": "Zn 0.51 -1.67 -1.41; O -1.96 0.50 1.05; Zn -1.66 1.63 -0.46; O -1.13 -2.05 -0.59; Ga -2.45 -1.17 0.42; Zn 1.49 0.11 2.51; O -1.57 1.16 -2.32; O 0.26 1.54 2.61; O 1.39 -0.58 -2.65; O 1.00 -1.76 2.31; O 1.37 -2.91 -0.03; O 2.99 -0.34 1.37; In -0.37 -3.21 1.32", "formation_energy_eV": {"r²SCAN": 2.89, "HSE06": 3.2, "DD-PBE0": 4.16, "HISS": 4.3, "HSE06, relaxed": 3.3}, "of_which_the_images'_correction_in_r²SCAN_eV": 0.4, "a_lower_form_one_hop_away": {"hop": "the vacancy moves", "barrier_in_r²SCAN_eV": 0.49, "formation_energy_eV": {"r²SCAN": 1.74, "HSE06": 1.96, "DD-PBE0": 2.9, "HISS": 3.01}}}, {"charge": "+1", "starting_structures": "4, of which 2 gave electrons to the conduction band", "trapped_electrons": {"of_the_highest_filled_level": "Zn with 3 O has 22% (and gains 0.29 e), Zn with 3 O has 19% (and gains 0.24 e), Zn with 3 O has 6% (and gains 0.07 e)", "closest_of_those_metals": "Zn–Zn at 2.92 Å, against 3.21 in the perfect film"}, "film's_change": {"furthest_move": "O by 0.74 Å", "move_over_0.5_Å": "1 O and 1 Ga", "bonds_broken": "1 Ga–O", "bonds_made": "2 Ga–O"}, "trapped_electrons'_Kohn–Sham_level_eV": {"r²SCAN": -0.46, "HSE06": -0.91, "DD-PBE0": -1.82, "HISS": -1.37, "HSE06, relaxed": -1.06}, "formation_energy_eV": {"r²SCAN": 3.87, "HSE06": 3.98, "DD-PBE0": 4.53, "HISS": 4.86, "HSE06, relaxed": 4.02}, "of_which_the_images'_correction_in_r²SCAN_eV": 0.14}, {"charge": "0", "starting_structures": "33, of which 9 gave electrons to the conduction band", "trapped_electrons": {"of_the_highest_filled_level": "Zn with 3 O has 19% (and gains 0.50 e), Zn with 3 O has 15% (and gains 0.35 e), Zn with 3 O has 14% (and gains 0.32 e)", "closest_of_those_metals": "Zn–Zn at 2.55 Å, against 3.21 in the perfect film"}, "film's_change": {"furthest_move": "O by 0.75 Å", "move_over_0.5_Å": "1 O, 1 Ga and 1 Zn", "bonds_broken": "1 Ga–O", "bonds_made": "2 Ga–O"}, "atoms_within_3.5_Å_xyz": "Zn 0.51 -1.04 -0.96; Zn -0.60 1.40 -0.32; Zn 0.97 0.15 1.25; O -1.19 -1.99 -0.64; O -2.14 0.69 1.08; Ga -2.48 -1.07 0.35; O -1.39 1.18 -2.09; O 0.90 -1.71 2.21; O 0.32 1.33 2.67; O 1.34 -0.55 -2.67; O 1.33 -2.87 -0.04; O 2.93 -0.34 1.30; O -1.08 3.25 0.19; In -0.41 -3.19 1.28", "trapped_electrons'_Kohn–Sham_level_eV": {"r²SCAN": -0.72, "HSE06": -1.32, "DD-PBE0": -2.25, "HISS": -1.81, "HSE06, relaxed": -1.37}, "formation_energy_eV": {"r²SCAN": 3.58, "HSE06": 3.46, "DD-PBE0": 3.57, "HISS": 4.02, "HSE06, relaxed": 3.45}}], "level_(+2/0)_from_the_conduction_edge_eV": {"r²SCAN": 0.34, "HSE06": 0.13, "DD-PBE0": -0.29, "HISS": -0.14, "HSE06, relaxed": 0.08}, "that_level_with_the_lower_forms_one_hop_away_eV": {"r²SCAN": 0.92, "HSE06": 0.75, "DD-PBE0": 0.34, "HISS": 0.51}, "stable_charge_at_the_conduction_edge,_before_any_hop": {"r²SCAN": "+2", "HSE06": "+2", "DD-PBE0": "0", "HISS": "0", "HSE06, relaxed": "+2"}, "those_methods_agree_on_it": false, "levels_with_every_charge_at_the_chosen_site_eV": {"(+2/+1)": {"r²SCAN": 0.98, "HSE06": 0.78, "DD-PBE0": 0.37, "HISS": 0.56, "HSE06, relaxed": 0.72}, "(+1/0)": {"r²SCAN": -0.29, "HSE06": -0.52, "DD-PBE0": -0.96, "HISS": -0.84, "HSE06, relaxed": -0.57}}, "correlation_energy_U_there,_the_second_electron's_level_less_the_first's_eV": {"r²SCAN": -1.27, "HSE06": -1.31, "DD-PBE0": -1.33, "HISS": -1.4, "HSE06, relaxed": -1.29}, "notes": ["At charge +1, in r²SCAN, the highest filled level lies over the conduction edge or within 0.6 eV of it, so in a larger cell the band may take its electrons.", "In DD-PBE0 and HISS, the other charge is the stable one after that hop."], "note_on_the_runs": "A run of rough relaxations has up to four, with the time of all and the steps of the longest.", "run_times": ["rough r²SCAN relaxations of a search, in our DFT code, 27 runs (170 to 171 atoms): 84 to 611 s each on 8 vCPUs (AMD EPYC, Intel Xeon).", "relaxations with a learned potential, and not DFT, 2 runs (170 atoms): 6 to 8 s each on one shared H100.", "r²SCAN relaxation and single point, in our DFT code, 3 runs (170 atoms): 254 to 316 s each on 8 vCPUs (AMD EPYC).", "single points in HSE06, DD-PBE0, HISS, with the search for lower states, in our DFT code, 4 runs (170 to 171 atoms): 36 to 89 s each on one H200.", "HSE06 relaxation and single point, in our DFT code, 4 runs (170 to 171 atoms): 22 to 47 s each on one H200.", "rough r²SCAN relaxations of a search, in our DFT code (170 atoms): 210 s on 4 vCPUs (AMD EPYC).", "the molecule O₂ in each method, in our DFT code (2 atoms): 88 s on one H200.", "r²SCAN force constants by finite differences, in our DFT code (171 atoms): 280 s on 8 vCPUs (AMD EPYC).", "rough r²SCAN relaxations of a search, in our DFT code (171 atoms): 12 s on one H200.", "r²SCAN relaxation and single point, in our DFT code (171 atoms): 13 s on one H200.", "single points in r²SCAN, HSE06, DD-PBE0, HISS, with the search for lower states, in our DFT code (171 atoms): 143 s on one H200.", "single points in HSE06, with the search for lower states, in our DFT code (171 atoms): 35 s on one H200."]}